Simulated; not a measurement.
{"formula": "MgNb2O6", "space_group": "Pbcn", "property": "refractive index and optical absorption", "method": {"name": "r²SCAN by independent particles, moved to HSE06's gap, without excitons, local fields, phonons or spin–orbit coupling", "program": "dft", "known_error": "In our tests on 54 crystals with direct gaps over 1.2 eV, it missed the refractive index measured below the gap by 3% on average, while Abbe numbers were about a quarter too high, and absorption near the edge was often only half the measured."}, "notes": ["The onsets share the error of HSE06's gap. In our tests on 35 oxides of early transition metals to which it gave over 4 eV, HSE06's gap was always wider than the measured one, mostly an edge of absorption, by 1.0 eV on average.", "The remaining notes are on the crystal's structure and ground state.", "In a wide-gap oxide of Ti, V, Nb, Ta, Mo or W, the gap in r²SCAN is typically 0 to 15% below the measured edge of absorption, by our tests."], "structure": {"cell": {"a": 14.218, "b": 5.716, "c": 5.028}, "sites": [["Mg", "4c", 0, 0.1654, 0.25], ["Nb", "8d", 0.1597, 0.3161, 0.748], ["O", "8d", 0.0793, 0.1154, 0.5904], ["O", "8d", 0.0958, 0.3948, 0.0714], ["O", "8d", 0.2444, 0.3751, 0.4202]], "relaxed_in": "r²SCAN", "starting_structure": "a measured one from the Crystallography Open Database"}, "values": {"refractive_index_at_long_wavelengths": 2.14, "electronic_permittivity": 4.59, "refractive_index_at_589_nm": 2.2, "refractive_index_at_589_nm_by_polarisation": {"along a": 2.21, "along b": 2.13, "along c": 2.25}, "birefringence_at_long_wavelengths": 0.104, "birefringence_at_589_nm": 0.113, "abbe_number": 29, "onset_of_direct_absorption_at_1_per_μm_eV": 5.28, "onset_above_band_gap_eV": 0.08, "onset_of_direct_absorption_at_10_per_μm_eV": 5.38, "direct_absorption_at_589_nm_per_μm": 0, "efficiency_of_an_ideal_solar_cell_0.5_μm_thick_by_direct_absorption_percent": 0.0}, "ground_state": {"method": "r²SCAN", "program": "dft", "energy_above_hull_meV_per_atom": 0, "magnetic_order": "none"}, "notes_on_the_results": {"notes": ["Every transition is moved up by 1.09 eV, which makes the least direct gap 5.20 eV, as in HSE06. That is also its band gap.", "The transition across r²SCAN's least direct gap, at Γ, is forbidden or nearly so: its Kane energy 2|p|²/m is under 0.01 eV. The first transition at that point whose mean Kane energy is 1 eV or more lies 0.11 eV higher.", "The polarisations' onsets lie close together: their spread, from where one reaches 1 per μm to where all do, is 0.02 eV.", "Up to 12 eV, the mean ε₂, smoothed, has peaks of 9.2 at 6.8 eV and 5.9 at 10.2 eV."]}, "run_times": {"this_property": ["HSE06 single point (36 atoms, 18 k-points): 90 s on 16 vCPUs (Intel Xeon).", "r²SCAN single point with independent-particle optics, 2 runs (36 atoms, 48 k-points): 70 s (1 k-point for the optics, 98 empty bands) and 45 min (135 empty bands) on 4 vCPUs (AMD EPYC).", "Together these used 3.4 vCPU-hours."]}}